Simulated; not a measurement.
{"material": "amorphous Co₆₅Nb₂₀Hf₁₀Si₅", "nominal_atomic_percent": {"Co": 65.0, "Hf": 10.0, "Nb": 20.0, "Si": 5.0}, "how_its_cells_were_made": "The learned potential PET-OMat-S 1.0 cooled 4 melts of about 100 atoms (starting temperature 2200 to 2500 K) at 25 to 28 K/ps, with its pressure corrected to DFT's, to 45% of their starting temperature, and then to 300 K in a few ps. VASP, in r²SCAN at one k-point, with collinear spin from a ferromagnetic start, then relaxed each glass's atoms and volume at 0 K. So fast a quench leaves more disorder than a real glass has, and the composition may really crystallise or unmix.", "cell": "Number 4 of 4. One cell's values scatter about the glass's.", "atoms_in_the_cell": {"Co": 66, "Hf": 10, "Nb": 20, "Si": 5}, "structure": {"method": "A learned potential's quench, relaxed in r²SCAN by VASP.", "cubic_cell_side_angstrom": 10.986, "positions_angstrom": {"Co": [[2.03, 7.74, 8.19], [10.4, 5.61, 5.96], [0.68, 4.92, 10.9], [5.11, 2.36, 7.56], [6.25, 8.77, 5.8], [8.27, 7.53, 6.07], [9.92, 3.88, 9.51], [9.12, 6.09, 2.36], [4.83, 0.34, 9.48], [2.13, 9.58, 6.87], [8.02, 7.98, 0.8], [0.04, 5.82, 8.61], [10.98, 9.7, 5.59], [5.04, 3.81, 4.16], [3.76, 4.1, 8.67], [4.16, 6.45, 7.86], [6.43, 9.64, 1.6], [10.64, 3.38, 7.37], [3.98, 0.01, 2.85], [4.46, 1.56, 0.76], [5.76, 1.78, 2.8], [0.52, 3.2, 5.21], [10.75, 1.39, 1.36], [4.41, 9.09, 7.94], [4.36, 4.32, 6.35], [1.13, 5.46, 4.17], [8.18, 5.62, 4.76], [2.95, 1.83, 9.36], [3.65, 8.03, 10.03], [8.54, 1.89, 10.41], [10.28, 8.16, 1.5], [5.72, 5.87, 3.3], [9.03, 7.9, 9.44], [1.83, 7.52, 3.22], [8.55, 9.61, 2.66], [6.77, 4.05, 6.07], [2.37, 5.81, 9.41], [7.31, 0.42, 9.08], [2.41, 6.58, 0.56], [6.52, 0.53, 0.3], [10.04, 2.35, 3.36], [5.08, 3.84, 1.58], [6.56, 1.92, 5.41], [6.02, 4.8, 8.23], [0.47, 10.17, 0.24], [9.02, 3.18, 5.66], [6.32, 7.5, 7.99], [0.03, 10.03, 8.69], [10.66, 0.94, 5.02], [9.44, 6.08, 10.82], [8.01, 9.17, 7.82], [5.26, 7.62, 1.18], [1.09, 3.53, 2.52], [8.42, 0.9, 4.54], [2.68, 2.84, 7.03], [3.48, 6.12, 4.83], [4.42, 10.16, 0.55], [7.15, 2.91, 1.05], [3.61, 0.45, 7.42], [2.67, 3.72, 4.67], [3.45, 2.56, 2.74], [7.72, 4.27, 10.07], [1.41, 7.52, 5.52], [7.11, 6.62, 10.02], [1.57, 1.47, 3.66], [4.19, 10.05, 5.5]], "Hf": [[6.29, 10.6, 4.0], [9.27, 0.37, 7.29], [10.56, 7.95, 7.25], [8.49, 5.62, 7.77], [2.41, 8.92, 1.35], [9.64, 3.74, 1.14], [0.1, 1.48, 9.85], [1.18, 0.91, 6.95], [3.3, 5.4, 2.48], [4.75, 5.67, 10.5]], "Nb": [[10.77, 10.34, 2.8], [2.41, 10.22, 9.48], [2.74, 3.5, 0.25], [4.44, 8.21, 3.53], [4.04, 1.54, 5.12], [2.16, 0.85, 1.16], [2.06, 9.99, 4.32], [8.32, 1.01, 1.97], [6.16, 9.1, 9.95], [0.52, 7.75, 10.27], [1.86, 5.36, 6.77], [10.3, 7.56, 4.13], [6.09, 10.95, 7.06], [9.06, 10.19, 10.65], [5.65, 2.75, 10.0], [7.53, 3.54, 3.47], [5.89, 6.3, 5.78], [7.79, 2.72, 7.97], [7.31, 7.71, 3.45], [7.06, 5.5, 1.3]], "Si": [[8.71, 9.61, 5.07], [0.48, 6.13, 1.86], [1.38, 3.71, 8.91], [10.03, 4.58, 3.85], [3.63, 7.92, 6.14]]}}, "density": {"method": "The volume that VASP's r²SCAN gave after the learned potential's quench.", "known_error": "Against 31 measured amorphous metals it was 3% high on average, and its root-mean-square error in a change was 9%.", "g_per_cm3": 9.61}}